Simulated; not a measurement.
{"formula": "CsSb2O4(PO4)", "space_group": "C2/m", "property": "electric field gradients and quadrupole couplings", "method": {"name": "r²SCAN", "program": "dft", "known_error": "In our tests on 74 crystals, 83 quadrupole couplings of various elements lay typically 10% from the measured ones, and within 25% four times in five, though small ones can be far off."}, "notes": ["The gradients are for atoms at rest. Vzz is the tensor's principal value of largest size. A coupling is the size of eQVzz/h, for the isotope's tabulated quadrupole moment Q (Stone, IAEA, INDC(NDS)-0833, 2021). A site's number counts its element's sites in the structure's order.", "Spin–orbit coupling is left out, which can move the gradients at and beside Sb. In our tests it moved some heavy elements' by next to nothing, and Bi's in Bi₂Se₃ by over half.", "The remaining notes are on the crystal's structure and ground state.", "The gap in r²SCAN is typically 20 to 30% too narrow, by our tests."], "caution": "Some of these results are doubtful; see the notes after them.", "structure": {"cell": {"a": 18.278, "b": 7.196, "c": 13.759, "beta": 120.42}, "sites": [["Cs", "4i", 0.1115, 0, 0.4276], ["Cs", "4i", 0.1364, 0, 0.9146], ["Sb", "4i", 0.3732, 0, 0.2295], ["Sb", "4i", 0.451, 0, 0.7363], ["Sb", "8j", 0.2057, 0.2511, 0.2307], ["P", "4i", 0.3413, 0, 0.4375], ["P", "4i", 0.3928, 0, 0.0038], ["O", "4i", 0.161, 0, 0.1897], ["O", "4i", 0.2478, 0, 0.7251], ["O", "4i", 0.338, 0, 0.0601], ["O", "4i", 0.39, 0, 0.5644], ["O", "4i", 0.4038, 0, 0.3936], ["O", "4i", 0.4872, 0, 0.0928], ["O", "8j", 0.0351, 0.3217, 0.7401], ["O", "8j", 0.1188, 0.2943, 0.2705], ["O", "8j", 0.127, 0.3233, 0.068], ["O", "8j", 0.2065, 0.2973, 0.808], ["O", "8j", 0.2153, 0.3245, 0.6042]], "relaxed_in": "r²SCAN", "starting_structure": "a measured one from the Crystallography Open Database"}, "values": {"sites": {"Cs1": {"Vzz_1e21_V_per_m2": 8.02, "asymmetry": 0.17, "isotope": "133Cs", "quadrupole_coupling_size_MHz": 0.665, "highest_NQR_line_MHz": 0.142}, "Cs2": {"Vzz_1e21_V_per_m2": 3.55, "asymmetry": 0.31, "isotope": "133Cs", "quadrupole_coupling_size_MHz": 0.295, "highest_NQR_line_MHz": 0.062}, "Sb1": {"Vzz_1e21_V_per_m2": 21.4, "asymmetry": 0.3, "Vzz_axis": "towards a neighbouring O", "isotope": "121Sb", "quadrupole_coupling_size_MHz": 281, "highest_NQR_line_MHz": 82.9}, "Sb2": {"Vzz_1e21_V_per_m2": 24.5, "asymmetry": 0.23, "Vzz_axis": "towards a neighbouring O", "isotope": "121Sb", "quadrupole_coupling_size_MHz": 322, "highest_NQR_line_MHz": 95.7}, "Sb3": {"Vzz_1e21_V_per_m2": 18.8, "asymmetry": 0.28, "Vzz_axis": "towards a neighbouring O", "isotope": "121Sb", "quadrupole_coupling_size_MHz": 246, "highest_NQR_line_MHz": 72.8}, "P1": {"Vzz_1e21_V_per_m2": -0.68, "asymmetry": 0.42}, "P2": {"Vzz_1e21_V_per_m2": -1.29, "asymmetry": 0.17}, "O1": {"Vzz_1e21_V_per_m2": 13.6, "asymmetry": 0.5, "isotope": "17O", "quadrupole_coupling_size_MHz": 8.44, "highest_NQR_line_MHz": 2.42}, "O2": {"Vzz_1e21_V_per_m2": 13.0, "asymmetry": 0.6, "isotope": "17O", "quadrupole_coupling_size_MHz": 8.07, "highest_NQR_line_MHz": 2.28}, "O3": {"Vzz_1e21_V_per_m2": 10.9, "asymmetry": 0.42, "isotope": "17O", "quadrupole_coupling_size_MHz": 6.74, "highest_NQR_line_MHz": 1.96}, "O4": {"Vzz_1e21_V_per_m2": 13.0, "asymmetry": 0.07, "isotope": "17O", "quadrupole_coupling_size_MHz": 8.04, "highest_NQR_line_MHz": 2.41}, "O5": {"Vzz_1e21_V_per_m2": 10.8, "asymmetry": 0.59, "isotope": "17O", "quadrupole_coupling_size_MHz": 6.66, "highest_NQR_line_MHz": 1.89}, "O6": {"Vzz_1e21_V_per_m2": 11.6, "asymmetry": 0.31, "isotope": "17O", "quadrupole_coupling_size_MHz": 7.18, "highest_NQR_line_MHz": 2.11}, "O7": {"Vzz_1e21_V_per_m2": -9.97, "asymmetry": 0.87, "isotope": "17O", "quadrupole_coupling_size_MHz": 6.17, "highest_NQR_line_MHz": 1.67}, "O8": {"Vzz_1e21_V_per_m2": 13.3, "asymmetry": 0.55, "isotope": "17O", "quadrupole_coupling_size_MHz": 8.26, "highest_NQR_line_MHz": 2.36}, "O9": {"Vzz_1e21_V_per_m2": 11.8, "asymmetry": 0.41, "isotope": "17O", "quadrupole_coupling_size_MHz": 7.33, "highest_NQR_line_MHz": 2.13}, "O10": {"Vzz_1e21_V_per_m2": 12.5, "asymmetry": 0.64, "isotope": "17O", "quadrupole_coupling_size_MHz": 7.76, "highest_NQR_line_MHz": 2.18}, "O11": {"Vzz_1e21_V_per_m2": 10.4, "asymmetry": 0.62, "isotope": "17O", "quadrupole_coupling_size_MHz": 6.44, "highest_NQR_line_MHz": 1.81}}}, "ground_state": {"method": "r²SCAN", "program": "dft", "energy_above_hull_meV_per_atom": 0, "magnetic_order": "none"}, "notes_on_the_results": {"notes": ["By Löwdin's projections, Sb1's p orbital along the axis of Vzz holds 0.57 electrons, and the two across it 0.58 each on average; Sb2's p orbital along the axis of Vzz holds 0.56 electrons, and the two across it 0.58 each on average; Sb3's p orbital along the axis of Vzz holds 0.56 electrons, and the two across it 0.58 each on average. These counts move charge from anions to cations, so they compare only between sites with like neighbours, and to about 0.03 electron. In our tests an imbalance of under 0.2 electron followed the gradient poorly.", "Where the asymmetry is near 1, Vzz's sign and axis say little."]}, "run_times": {"this_property": ["r²SCAN single point with electric field gradients (48 atoms, 60 k-points): 17 s on 16 vCPUs (AMD EPYC).", "r²SCAN single point (48 atoms, 60 k-points): 52 s on 16 vCPUs (AMD EPYC).", "Together these used 18 vCPU-minutes."]}}